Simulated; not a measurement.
{"formula": "Pb5Zr4TiO15", "space_group": "Cm", "property": "point defect", "of": {"defect": "N on O's site", "site": ["O", "2a", 0.4, 0, 0.421]}, "method": {"name": "DD-RSH-CAM supercell at one k-point, with the atoms held where r²SCAN left them after a search in PBEsol, and corrected for its size", "program": "VASP 6.6.1, with our DFT code for the band gap and the permittivities, and pydefect 0.10.1 for the correction", "known_error": "Four deep acceptors' levels were 0.4 to 1.2 eV deeper than measured."}, "notes": ["The exact exchange is cut off at 7.5 Å, the radius of a sphere of the supercell's volume, but the nearest images lie only 9.3 Å apart. A bond's or an ion's electrons spread over an Å or two, so they partly exchange with their own copies, which lowers the valence band, and can put a level in DD-RSH-CAM too high in the gap by perhaps 0.2 eV.", "The remaining notes are on the crystal's structure and ground state.", "In a wide-gap oxide of Ti, V, Nb, Ta, Mo or W, the gap in r²SCAN is typically 0 to 15% below the measured edge of absorption, by our tests.", "With spin–orbit coupling a gap in r²SCAN is usually too narrow, so it needn't be nearer the real one than the gap without."], "caution": "Some of these results are doubtful; see the notes after them.", "values": {"stable_charges": null, "transition_levels": null}, "structure": {"cell": {"a": 5.959, "b": 5.865, "c": 20.567, "beta": 90.74}, "sites": [["Pb", "2a", 0, 0, 0], ["Pb", "2a", 0.0004, 0, 0.204], ["Pb", "2a", -0.0019, 0, 0.7963], ["Pb", "2a", -0.0017, 0, 0.408], ["Pb", "2a", 0.9945, 0, 0.5936], ["Zr", "2a", 0.4425, 0, 0.704], ["Zr", "2a", 0.4457, 0, 0.315], ["Zr", "2a", 0.4443, 0, 0.9077], ["Zr", "2a", 0.4455, 0, 0.1115], ["Ti", "2a", 0.468, 0, 0.5099], ["O", "2a", 0.3956, 0, 0.6049], ["O", "2a", 0.4003, 0, 0.0126], ["O", "2a", 0.4, 0, 0.421], ["O", "2a", 0.3993, 0, 0.8088], ["O", "2a", 0.402, 0, 0.2165], ["O", "4b", 0.1554, 0.2525, 0.5147], ["O", "4b", 0.1613, 0.2368, 0.7122], ["O", "4b", 0.1637, 0.2364, 0.1196], ["O", "4b", 0.1655, 0.2375, 0.3231], ["O", "4b", 0.1624, 0.2363, 0.9157]], "relaxed_in": "r²SCAN", "starting_structure": "a calculated one from the Materials Project"}, "ground_state": {"method": "r²SCAN", "program": "our DFT code", "energy_above_hull_meV_per_atom": 34, "magnetic_order": "none"}, "notes_on_the_results": {"notes": ["Charges from +3 to −1 were calculated, in a supercell of 125 atoms whose images lie 9.3 Å apart. There, at one mean-value k-point, away from Γ, VASP relaxed 20 defect structures with PBEsol, and then, with r²SCAN, the best at each charge that the defect held. A relaxation stops, often at its first step in the second functional, once it is predicted to gain under 4 meV more in the first or 8 meV in the second, and that gain is counted. One that runs out of steps may have up to 50 meV left. The size correction (after Kumagai and Oba) uses a static permittivity of 22 to 62 by axis. Of three sites it is on the one that is lowest at a charge of −1, by 0.06 and 0.17 eV in PBEsol. Its other charges were started only there, and on another site its levels may differ. Of the ten sites that O has, only three were calculated.", "VASP then ran DD-RSH-CAM on five of the defect's structures and on the perfect cell, with the atoms held. Those are the states that were stable in r²SCAN or might become so, and the hybrid hasn't tested any other charge. The valence-band top is the perfect cell's highest level, moved by r²SCAN's step from its k-point to the true top, and the gap of 4.5 eV is DD-RSH-CAM's by our DFT code. These values leave out spin–orbit coupling, which narrows the ground state's gap by 0.20 eV. DD-RSH-CAM's share of exact exchange falls from 100% at short range to 18% at long range, which is the inverse of the crystal's electronic permittivity, and is half way between at 0.4 Å. Where a band edge is made of d levels whose shell isn't full, DD-RSH-CAM's gap can be far too wide: by 1 to 3 eV in the monoxides from MnO to NiO (Liu et al., 2020, J. Phys.: Condens. Matter 32, 015502). In our tests it is 0.7 eV too wide in TiO₂, whose shell is empty, and in LiCoO₂, whose cobalt has no moment, it is 6.5 eV where HSE06 gives 4.2.", "Its levels in DD-RSH-CAM aren't settled, since the exact exchange reaches too far for a supercell of this shape.", "Counting from the valence-band top, the study from r²SCAN's energies, in HSE06's gap of 4.0 eV, has (+3/+2) at 1.17 eV; (+2/0) at 1.21 eV; (0/−1) at 1.24 eV. That puts (+3/+2) 2.82 eV, (+2/0) 2.78 eV and (0/−1) 2.75 eV below HSE06's conduction-band bottom. Not all of that study's levels are settled.", "These further numbers aren't settled. By DD-RSH-CAM's own states, at +3, +2, +1, 0 and −1, (+3/0) lies 1.75 eV above the valence-band top, and (0/−1) lies 1.81 eV above the valence-band top."]}, "run_times": {"this_property": ["Our DFT code, r²SCAN DFPT permittivity and Born charges with their ground state (25 atoms, 32 k-points, further k-points of its own for the field's response): 36 s on 16 vCPUs (AMD EPYC).", "Our DFT code, RPA@r²SCAN dielectric matrix at one q-point with its ground state (25 atoms, 4 k-points, 1,499 empty bands, 150 eV screening cutoff): 82 s on 16 vCPUs (AMD EPYC).", "Our DFT code, DD-RSH-CAM single point (25 atoms, 25 k-points): 2.9 min on 16 vCPUs (Intel Xeon).", "Our DFT code, DD-RSH-CAM's screened stand-in single point with band energies (25 atoms, 25 k-points, bands at 4 k-points): 3.8 min on 16 vCPUs (Intel Xeon).", "Our DFT code, r²SCAN single point (25 atoms, 32 k-points): 38 s on 4 vCPUs (Intel Xeon Platinum 8259CL).", "Our DFT code, HSE06 single point with band energies (25 atoms, 25 k-points, bands at 4 k-points): 3.2 min on 16 vCPUs (AMD EPYC).", "Our DFT code, r²SCAN single point with band energies (25 atoms, 50 k-points, bands at 4 k-points): 32 s on 4 vCPUs (Intel Xeon 6975P-C).", "Our DFT code, r²SCAN DFPT Γ-point phonons, permittivity and Born charges with their ground state (25 atoms, 32 k-points, further k-points of its own for the field's response): 6.8 min on 4 vCPUs (Intel Xeon 6975P-C).", "pydefect, finite-size charge corrections, 25 runs: 2 to 4 s each on 4 vCPUs (AMD EPYC), summing to 85 s.", "Its runs, timed or not, include those on the perfect crystal, and the semilocal search for the defect's structures."]}}